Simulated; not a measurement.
{"formula": "Tl2CeP2S7", "space_group": "P2_1/c", "property": "the gap in a hybrid made for molecules, with unscreened exchange at long range", "method": {"name": "a long-range corrected hybrid, starting from the crystal as relaxed in r²SCAN+rVV10", "program": "dft", "settings": {"hybrid": "LC-wPBE"}, "run_in": "LC-ωPBE", "as_run": ["The DFT code calculated the crystal as relaxed in r²SCAN+rVV10, with no atom moved and in its magnetic order, in LC-ωPBE, which has no exact exchange at short range and 100% at long range, on PBE."], "in_general": "CAM-B3LYP (Yanai et al., 2004) and LC-ωPBE (Vydrov and Scuseria, 2006) lack a crystal's screening. Spin–orbit coupling and zero-point motion are left out. Allowing for those, in our tests CAM-B3LYP's gaps were 1 to 3 eV too wide in semiconductors and main-group oxides, and LC-ωPBE's 4 to 5, reaching 5 and 7 with partly filled d shells. CAM-B3LYP was within about 1 eV in alkali halides and alkaline-earth fluorides. The DFT code gives the levels and the moments. Our own scripts find the band edges, taking levels between the k-mesh's points from a like hybrid of shorter range.", "caveats": ["Spin–orbit coupling, which is left out, may narrow this gap. In our tests on 202 insulators with thallium, pooled over methods from PBE and r²SCAN to hybrids and G₀W₀, it took 0.15 eV off the gap in the median, and up to 1.0."]}, "notes": ["The DFT code calculated the crystal as relaxed in r²SCAN+rVV10, with no atom moved and in its magnetic order, in LC-ωPBE, which has no exact exchange at short range and 100% at long range, on PBE."], "values": {"band_gap_by_LC-ωPBE_in_eV": 8.04}, "structure": {"cell": {"a": 9.219, "b": 6.714, "c": 20.46, "beta": 107.95}, "sites": [["Tl", "4e", 0.1782, 0.0152, 0.3145], ["Tl", "4e", 0.2465, 0.5153, 0.4907], ["Ce", "4e", 0.3373, 0.0277, 0.6514], ["P", "4e", 0.034, 0.0074, 0.453], ["P", "4e", 0.4312, 0.5121, 0.334], ["S", "4e", 0.0494, 0.2445, 0.6005], ["S", "4e", 0.0734, 0.7484, 0.0997], ["S", "4e", 0.2178, 0.0003, 0.7661], ["S", "4e", 0.2622, 0.0229, 0.4885], ["S", "4e", 0.4111, 0.0577, 0.2175], ["S", "4e", 0.4486, 0.7458, 0.3994], ["S", "4e", 0.4758, 0.2376, 0.8935]], "relaxed_in": "r²SCAN+rVV10", "starting_structure": "a measured one from the Crystallography Open Database"}, "notes_on_the_results": {"notes": ["Band gap (LC-ωPBE): 8.04 eV, indirect, from the zone-boundary point k = (0.5, 0, −0.5) to Γ. Both edges belong to the majority spin. The least direct gap within one spin is 8.07 eV, at Γ. Spin–orbit coupling, which is left out, may narrow this gap. In our tests on 202 insulators with thallium, pooled over methods from PBE and r²SCAN to hybrids and G₀W₀, it took 0.15 eV off the gap in the median, and up to 1.0. r²SCAN+rVV10's own gap is 0.92 eV, from a point near k = (0.17, 0.33, 0) to the zone-boundary point k = (0.5, 0, 0), and its least direct gap within one spin is 0.94 eV. Here k is in the reciprocal axes of the conventional cell.", "Moments in LC-ωPBE: Ce 0.98 (0.99 before) μB, with a net moment of 1.00 μB per formula unit."]}, "run_times": {"this_calculation": ["LC-ωPBE single point (48 atoms, 4 k-points, spin-polarised): 92 min on 32 vCPUs (AMD EPYC).", "The DFT code, double-range-separated hybrid single point with band energies (48 atoms, 4 k-points, bands at 7 k-points, spin-polarised): 45 min on 32 vCPUs (AMD EPYC).", "Together these used 73 vCPU-hours."]}}